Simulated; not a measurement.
{"formula": "Ba2MgAg6In", "space_group": "C2/m", "property": "orbital make-up of the electronic states", "method": {"name": "r²SCAN, with Löwdin's projections of the states", "program": "our DFT code", "known_error": "In our tests on 61 crystals, our DFT code and VASP agreed within 0.05 eV on a centre and 1 point on a share nine times in ten, but another choice of orbitals often changes a share by 10 to 60% of itself, and typically moves a centre by 0.1 eV, or by 0.3 for an early metal's d and 0.7 for a metal's p."}, "notes": ["Our DFT code projects the states on free atoms' orbitals, made orthogonal by Löwdin's method, and our own script averages over energy, so counts and shares are approximate.", "A shell's centre is the mean energy of the middle 80% of its filled states, over all its element's atoms, and its marks are the means around their 10% and 90% points. Its count includes its share of the bonds, so a formally empty shell has one too.", "Energies are from the Fermi level, and states are counted down to −12 eV, or −17 for Ba 5p, In 5s and In 5p. A shell may have gaps between its marks, so its centre is a mean and needn't be a level. Weight in a distant band can pull a mark far out, and the centre too.", "Densities of states are of both spins, and are converged to about 5%, except beside narrow peaks and in dips. Those at the Fermi level are averaged over about 0.1 eV, so beside a steep edge they take in its tail.", "The empty d shell of Ba is projected on for the shares, and not for the counts.", "The d shell of Ba is wide enough to take in part of the neighbours' states, so its weight at the Fermi level can be too high.", "These states are calculated without spin–orbit coupling, which would split Ba 5p and In 5p."], "caution": "Some of these results are doubtful; see the notes after them.", "values": {"filled_shells": {"Ba 5p": {"electrons_per_atom": 6.0, "centre_eV": -14.25, "lower_mark_eV": -14.3, "upper_mark_eV": -14.2}, "Ag 4d": {"electrons_per_atom": 9.9, "centre_eV": -4.92, "lower_mark_eV": -5.8, "upper_mark_eV": -4.1}, "In 5s": {"electrons_per_atom": 1.6, "centre_eV": -5.46, "lower_mark_eV": -7.3, "upper_mark_eV": -1.2}, "In 5p": {"electrons_per_atom": 2.9, "centre_eV": -1.99, "lower_mark_eV": -5.5, "upper_mark_eV": -0.3}}, "states_at_the_fermi_level_per_eV_per_atom": 0.46, "mean_states_per_eV_per_atom_in_ranges_from_the_fermi_level": {"−1.5 to 0 eV": 0.39, "−0.3 to 0 eV": 0.46, "0 to 0.3 eV": 0.43, "0 to 1.5 eV": 0.54}, "shares_at_the_fermi_level_percent": {"Ba 5d": 35, "In 5p": 16, "Ag 4d": 6, "In 5s": 2, "the rest": 42}, "states_at_the_fermi_level_per_eV_per_atom_of_its_element": {"Ba 5d": 0.81, "Ag 4d": 0.044, "In 5s": 0.071, "In 5p": 0.71}}, "structure": {"cell": {"a": 13.538, "b": 5.889, "c": 9.27, "beta": 132.48}, "sites": [["Ba", "4i", 0.2443, 0, 0.6903], ["Mg", "2a", 0, 0, 0], ["Ag", "4i", 0.2484, 0, 0.0956], ["Ag", "8j", 0.0285, 0.2484, 0.7808], ["In", "2d", 0, 0.5, 0.5]], "relaxed_in": "r²SCAN", "starting_structure": "a calculated one from the Alexandria database"}, "ground_state": {"method": "r²SCAN", "program": "our DFT code", "energy_above_hull_meV_per_atom": 98, "magnetic_order": "none"}, "notes_on_the_results": {"notes": ["Within 1.5 eV of the Fermi level the density of states, per eV and atom and averaged over about 0.1 eV, is highest (0.65) at +0.70 eV. Within 1.5 eV of the Fermi level it is lowest (0.32) at the lower end of that range.", "The rest of the states lies in shells that aren't named, such as most elements' outer s, or in no orbital, as between the atoms. At the Fermi level it is so large that the named shells are a poor description. Most metals' empty p shells aren't projected on, so their neighbours' counts and shares take in part of that weight."]}, "run_times": {"this_property": ["Our DFT code, r²SCAN single point with density of states, 2 runs (10 atoms, 7×7×7 k-mesh, 13×13×13 k-mesh for the density of states): 72 s to 2.0 min each on 16 vCPUs (Intel Xeon).", "Of these, the runs added for the analysis of the shells (methods run: r²SCAN) used 19 vCPU-minutes.", "Of these, the runs added for the analysis of the Fermi level (methods run: r²SCAN) used 33 vCPU-minutes.", "A calculation may also rest on runs that weren't added for it."]}}